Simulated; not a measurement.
{"title": "HF replacing H on (*Si)₂(*SiH)SiH, with H₂O as the proton's relay, on Si(100)-(2×1), with one H on each dimer atom", "sort": "exchange of an end group", "process": "chemical etching, by neutral molecules or atoms in a vacuum, with no ions, light or solvent", "equation": "(*Si)₂(*SiH)SiH + HF(g) + H₂O(g) → (*Si)₂(*SiH)SiF + H₂(g) + H₂O(g)", "notation": "A star marks an atom that is bound to the rest of the solid, a dot a dangling bond, and (g) one molecule or atom in the gas.", "surface": "Si(100)-(2×1), with one H on each dimer atom.", "molecules": ["HF, hydrogen fluoride", "H₂O, water"], "series": [{"series": "A molecule breaks one of a surface atom's bonds (the proton's relay: H₂O; the surface: Si(100)-(2×1), with one H on each dimer atom; the site: 1; the bond: to H; the atom's end groups: H; the atom's bonds to the solid: 3)", "what_changes": "the etchant", "here": "HF"}, {"series": "A molecule breaks one of a surface atom's bonds (the etchant: HF; the surface: Si(100)-(2×1), with one H on each dimer atom; the site: 1; the bond: to H; the atom's end groups: H; the atom's bonds to the solid: 3)", "what_changes": "the proton's relay", "here": "H₂O"}, {"series": "A molecule breaks one of a surface atom's bonds (the etchant: HF; the proton's relay: H₂O; the atom's end groups: H; the atom's bonds to the solid: 3; the kind of bond: an end group's)", "what_changes": "the surface and its site", "here": "Si(100)-(2×1), with one H on each dimer atom; site 1; (*Si)₂(*SiH)SiH; bond to H"}], "method": {"slab": "The slab was cut from the bulk crystal, with 7 atomic layers and an H-capped back. The lowest 2 layers and their H are held. For this record DFT relaxed all but the 32 held atoms of the slab's 80 (Si₅₆H₂₄), in a periodic cell of 10.87 by 10.87 Å at 90° (1.18 nm²) that is 25 Å high.", "dft": "Plane-wave PAW DFT, with a cutoff of 570 eV (around which the plane waves fade out), a 2×2 mesh of k-points shifted from Γ by 0.5 and 0.5 of a step, Gaussian smearing of 0.01 eV and a dipole correction. Each gas is one molecule in a box, at the same cutoff. Structures were converged on r²SCAN+rVV10's own forces, to 0.03 eV/Å unless a doubt says otherwise, by our optimiser, in which a learned potential only chooses the next point. Each energy is then a single point with a search for lower electronic states, magnetic ones included. The values in HSE06-D3(BJ), rev-vdW-DF2, RPBE and ωB97M-V are such single points on r²SCAN+rVV10's structures, and not those methods' own minima or saddles. RPBE has no dispersion term, so can put a state that dispersion binds, as it does a large adsorbed molecule, far too high.", "search": "Paths were searched with the potential PET-MAD (PET-MAD-S 1.6, learned from r²SCAN without spin), with D3(BJ) added. From 1 choice of reacting atoms it relaxed 179 poses with the bonds half made, tried to climb from 26 of them to saddles, and drove the bonds from 16 other starts, and found 42 paths, repeats included. 9 of the lowest paths were then tried in DFT. The record gives one that runs downhill from the gas if there is one, and otherwise the lowest, preferring those without side reactions. Each saddle has a negative curvature in DFT, and was followed down on both sides. A lower path, or another reaction altogether, may exist. Any barrier between the gas and the path's start wasn't searched for in DFT. Beside those counts, a second search from 40 new starts, with another learned potential, offered DFT two further paths. The lowest product was also sought by a second search, from new starts.", "clusters": "A value “on a cluster” is the slab's in ωB97M-V, plus the named method's less ωB97M-V's on H13FOSi4, which is cut from each structure around the reacting atoms, with H on its 8 cut bonds. A gas is its own cluster. Those runs are the DFT code's, all-electron and scalar-relativistic, with the functionals in x2c-TZVPPall with added diffuse functions, and with no counterpoise correction. CCSD(T) is on restricted Hartree–Fock orbitals, with a frozen core and frozen natural orbitals, in x2c-TZVPPall, and MP2 adds the step to x2c-QZVPPall with diffuse functions, without extrapolating. Whatever the cluster leaves out, such as most of a molecule's binding by dispersion, stays the hybrid's. As a test of the cut, the change from r²SCAN+rVV10 to ωB97M-V in the barrier differs by 0.05 eV between cluster and slab, or 4% of that value.", "zero_point_terms": "They are harmonic, from the vibrations of 11 atoms at and around the reacting bonds, with all the others held.", "warnings": "The optimiser's points go through the program's interface for dynamics, which can warn of a trajectory's energy whenever the search jumps to an unrelated structure. A real change of electronic state at a given structure shows against its single point, and is then listed as a doubt."}, "known_errors": ["Where 17 saddles from the same search were set against experiments, mostly for small molecules on silicon and metals, r²SCAN+rVV10's energy from the gas was off by 0.38 eV on average (70% of their mean size), and too low in 16. Against seven measured activation energies of eliminations from silanes, halodisilanes and germanes in the gas, r²SCAN+rVV10 with zero-point terms was off by 0.18 eV on average (8%), and missed our mark on the changes between like reactions (0.28 eV off, or about 100% of their mean size). On those molecules ωB97M-V (7%) and CCSD(T) (5%) met our marks. The highest step of one atom's removal didn't predict the measured activation energies of eight whole etches of Si and SiO₂, and missed our mark. Three of those, all by halogens or their atoms, had a stage for which no path to a stable product was found, and the other five were off by 0.8 eV on average (about 80%).", "In a random 44 steps with a whole barrier, a harder search from another seed moved that by a mean 0.04 eV (3%), and lowered no highest saddle by over 0.05 eV, but in two it found only a barrier 0.3 or 0.5 eV (5 or 48%) higher. Of eight with a partial or stray path, it lowered one by 1.05 eV (75% of those barriers' mean). Of 11 with no barrier, it gave a saddle in one. ", "Energies are electronic ones, extrapolated to no smearing, with no zero-point, thermal or entropy terms and no spin–orbit coupling. They hold for this slab and coverage, and the slab's size wasn't varied for this case."], "doubts": ["This is the flat monohydride, whereas a wafer that was last cleaned in HF is rougher and richer in H."], "reacting_bonds": {"mechanism_searched": "The reacting Si atom gains F, and the H atom from which it parts gains H. The proton goes by way of H₂O, which takes it and gives up one of its own.", "site_and_mechanism": "by a relay", "bonds_to_form": ["Si49–F81", "O83–H82", "H73–H84"], "bonds_to_break": ["F81–H82", "O83–H84", "Si49–H73"]}, "outcome": "One saddle was found on the path.", "values": [{"quantity": "barrier", "definition": "The energy of the saddle less that of the path's start.", "eV": {"r²SCAN+rVV10": 1.09, "CCSD(T) on a cluster": 1.48, "HSE06-D3(BJ)": 1.21, "rev-vdW-DF2": 1.03, "RPBE": 1.04, "ωB97M-V": 1.37}, "agreement": "The slab's 4 methods with dispersion span 0.34 eV, or 31% of r²SCAN+rVV10's value.", "zero_point_term_to_add_eV": {"r²SCAN+rVV10": -0.08}}, {"quantity": "saddle's energy from the gas", "definition": "The energy of the saddle less that of the reactants apart. It's negative where the saddle lies below the gas's level.", "eV": {"r²SCAN+rVV10": 0.32, "CCSD(T) on a cluster": 0.83, "HSE06-D3(BJ)": 0.55, "rev-vdW-DF2": 0.37, "RPBE": 1.1, "ωB97M-V": 0.65}, "agreement": "The slab's 4 methods with dispersion agree on the sign, and span 0.33 eV, or 103% of r²SCAN+rVV10's value. RPBE, without dispersion, has the same sign as r²SCAN+rVV10.", "zero_point_term_to_add_eV": {"r²SCAN+rVV10": 0.1}}, {"quantity": "reverse barrier", "definition": "The energy of the saddle less that of the path's end.", "eV": {"r²SCAN+rVV10": 1.73, "CCSD(T) on a cluster": 2.16, "HSE06-D3(BJ)": 1.78, "rev-vdW-DF2": 1.72, "RPBE": 1.88, "ωB97M-V": 2.03}, "agreement": "The slab's 4 methods with dispersion span 0.31 eV, or 18% of r²SCAN+rVV10's value.", "zero_point_term_to_add_eV": {"r²SCAN+rVV10": 0.09}}, {"quantity": "largest rise", "definition": "Each method's own largest rise from one state to a later one, between the reactants and the products, among the states that it calculated. In r²SCAN+rVV10 it's from the path's start to the saddle.", "eV": {"r²SCAN+rVV10": 1.09, "CCSD(T) on a cluster": 1.48, "HSE06-D3(BJ)": 1.21, "rev-vdW-DF2": 1.03, "RPBE": 1.1, "ωB97M-V": 1.37}, "agreement": "The slab's 4 methods with dispersion span 0.34 eV, or 31% of r²SCAN+rVV10's value.", "zero_point_term_to_add_eV": {"r²SCAN+rVV10": -0.08}}, {"quantity": "adsorption energy", "definition": "The energy of the path's start less that of the reactants apart. It's negative where the gas binds, before it reacts. Only places near the reacting sites were searched.", "eV": {"r²SCAN+rVV10": -0.77, "CCSD(T) on a cluster": -0.65, "HSE06-D3(BJ)": -0.66, "rev-vdW-DF2": -0.66, "RPBE": 0.06, "ωB97M-V": -0.72}, "agreement": "The slab's 4 methods with dispersion agree on the sign, and span 0.11 eV, or 14% of r²SCAN+rVV10's value. RPBE, without dispersion, has the opposite sign to r²SCAN+rVV10.", "zero_point_term_to_add_eV": {"r²SCAN+rVV10": 0.17}}, {"quantity": "reaction energy", "definition": "The energy of the products apart less that of the reactants apart. It's negative where the step releases energy. The surface after was relaxed from this path's end, and may not be in its lowest form.", "eV": {"r²SCAN+rVV10": -1.02, "CCSD(T) on a cluster": -0.91, "HSE06-D3(BJ)": -0.85, "rev-vdW-DF2": -0.98, "RPBE": -0.85, "ωB97M-V": -0.94}, "agreement": "The slab's 4 methods with dispersion agree on the sign, and span 0.17 eV, or 17% of r²SCAN+rVV10's value. RPBE, without dispersion, has the same sign as r²SCAN+rVV10.", "zero_point_term_to_add_eV": {"r²SCAN+rVV10": -0.12}}, {"quantity": "reaction energy before anything leaves", "definition": "The energy of the path's end less that of the reactants apart.", "eV": {"r²SCAN+rVV10": -1.42, "CCSD(T) on a cluster": -1.33, "HSE06-D3(BJ)": -1.23, "rev-vdW-DF2": -1.34, "RPBE": -0.78, "ωB97M-V": -1.37}, "agreement": "The slab's 4 methods with dispersion agree on the sign, and span 0.19 eV, or 13% of r²SCAN+rVV10's value. RPBE, without dispersion, has the same sign as r²SCAN+rVV10.", "zero_point_term_to_add_eV": {"r²SCAN+rVV10": 0.0}}, {"quantity": "desorption energy of what leaves", "definition": "The energy of the products apart less that of the path's end. It includes the surface's relaxation afterwards, and no barrier to it was searched for.", "eV": {"r²SCAN+rVV10": 0.39, "CCSD(T) on a cluster": 0.41, "HSE06-D3(BJ)": 0.38, "rev-vdW-DF2": 0.36, "RPBE": -0.08, "ωB97M-V": 0.43}, "agreement": "The slab's 4 methods with dispersion agree on the sign, and span 0.07 eV, or 18% of r²SCAN+rVV10's value. RPBE, without dispersion, has the opposite sign to r²SCAN+rVV10.", "zero_point_term_to_add_eV": {"r²SCAN+rVV10": -0.12}}], "rate_constants": {"about": "log₁₀ of rates in s⁻¹ over one saddle at one site, by harmonic transition-state theory. Each takes its method's energies, and r²SCAN+rVV10's quantum vibrations of the atoms that the zero-point terms cover, with those under 50 cm⁻¹ raised to that. The spread is that of the methods with dispersion. It isn't the whole error, since tunnelling, other paths, anharmonic motion and the other atoms' entropy are left out. None is given where a barrier is too low for the theory, or from a molecule that the method binds by under 3kT. They haven't been checked against measurements, and aren't rates of growth or etching.", "tables": [{"of": "From the path's start over the saddle. The molecule can desorb instead, so this doesn't rank gases by how readily they react.", "rates": [{"celsius": 25, "log10_per_second": {"r²SCAN+rVV10": -5.1, "CCSD(T) on a cluster": -11.6, "HSE06-D3(BJ)": -7.1, "rev-vdW-DF2": -4.1, "RPBE": null, "ωB97M-V": -9.9}, "spread_in_decades": 7.5}, {"celsius": 250, "log10_per_second": {"r²SCAN+rVV10": 2.1, "CCSD(T) on a cluster": -1.6, "HSE06-D3(BJ)": 1.0, "rev-vdW-DF2": 2.7, "RPBE": null, "ωB97M-V": -0.6}, "spread_in_decades": 4.3}, {"celsius": 600, "log10_per_second": {"r²SCAN+rVV10": 5.9, "CCSD(T) on a cluster": 3.7, "HSE06-D3(BJ)": 5.3, "rev-vdW-DF2": 6.3, "RPBE": null, "ωB97M-V": 4.3}, "spread_in_decades": 2.6}]}, {"of": "Backwards from the path's end over the saddle. The molecule can desorb instead, so this doesn't rank gases by how readily they react.", "rates": [{"celsius": 25, "log10_per_second": {"r²SCAN+rVV10": -19.8, "CCSD(T) on a cluster": -27.0, "HSE06-D3(BJ)": -20.5, "rev-vdW-DF2": -19.5, "RPBE": null, "ωB97M-V": -24.7}, "spread_in_decades": 7.5}, {"celsius": 250, "log10_per_second": {"r²SCAN+rVV10": -7.3, "CCSD(T) on a cluster": -11.4, "HSE06-D3(BJ)": -7.7, "rev-vdW-DF2": -7.1, "RPBE": null, "ωB97M-V": -10.1}, "spread_in_decades": 4.3}, {"celsius": 600, "log10_per_second": {"r²SCAN+rVV10": -0.9, "CCSD(T) on a cluster": -3.3, "HSE06-D3(BJ)": -1.1, "rev-vdW-DF2": -0.8, "RPBE": null, "ωB97M-V": -2.6}, "spread_in_decades": 2.5}]}]}, "notes": ["A separate search over sites and conformers found no product of this equation alone that lies more than 0.05 eV below this path's."], "states": {"about": "All of these are r²SCAN+rVV10's, unless a key names another method. An atom's number is its place in the cell, and a bonded neighbour is any atom within about 1.3 times the sum of the covalent radii, which at a saddle can be a mere contact. Energies count from the surface before the step, with any arriving gas far away. An imaginary wavenumber is from DFT's curvature along a direction that the optimiser's model gave, so its size is a lower limit. Stiff vibrations are the harmonic ones above 1300 cm⁻¹, of the atoms around the reacting bonds alone. Bader's charges are left out where their basins were doubtful, and on a slab with covalent bonds between like atoms, where their signs can mislead. Löwdin's are on another scale, and are too positive by the electrons that their orbitals miss, as their mean shows. A slab's gap and edges are those of the whole thin slab at its k-points, surface states and underside included, so they aren't the material's own. Those points omit Γ, so they can overstate even the slab's gap, and serve only to compare states. Where a molecule has no bound empty level, its LUMO is a state of its box. The dipole is the whole cell's, and is positive where its positive end is on top.", "in_order": [{"state": "the surface before the step", "is": "a minimum", "lengths_Å": {"Si49–H73": 1.49}, "stiff_vibrations_per_cm": [2155, 2162], "bonded_neighbours_Å": {"Si49": "H73 1.49, Si41 2.36, Si48 2.36, Si52 2.41", "H73": "Si49 1.49"}, "loewdin_charges_e": {"Si49": 0.15, "H73": -0.04, "mean of all atoms": 0.04}, "gap_eV": {"r²SCAN+rVV10": 1.69, "HSE06-D3(BJ)": 2.12}, "band_edges_from_the_vacuum_eV": {"r²SCAN+rVV10": {"highest_filled": -5.24, "lowest_empty": -3.56}, "HSE06-D3(BJ)": {"highest_filled": -5.49, "lowest_empty": -3.37}}, "dipole_e_Å": 0.04}, {"state": "the first arriving gas", "is": "a molecule of HF", "lengths_Å": {"F81–H82": 0.92}, "stiff_vibrations_per_cm": [4095], "bonded_neighbours_Å": {"F81": "H82 0.92", "H82": "F81 0.92"}, "loewdin_charges_e": {"F81": -0.46, "H82": 0.53, "mean of all atoms": 0.04}, "homo_lumo_gap_eV": {"r²SCAN+rVV10": 9.73, "HSE06-D3(BJ)": 10.74}}, {"state": "the second arriving gas", "is": "a molecule of H₂O", "lengths_Å": {"O83–H84": 0.96}, "stiff_vibrations_per_cm": [1643, 3811, 3912], "bonded_neighbours_Å": {"O83": "H84 0.96, H85 0.96", "H84": "O83 0.96"}, "loewdin_charges_e": {"O83": -0.73, "H84": 0.43, "mean of all atoms": 0.04}, "homo_lumo_gap_eV": {"r²SCAN+rVV10": 7.22, "HSE06-D3(BJ)": 7.97}}, {"state": "the path's start", "is": "a minimum", "energy_eV": -0.77, "lengths_Å": {"Si49–F81": 2.8, "O83–H82": 1.52, "H73–H84": 2.96, "F81–H82": 0.97, "O83–H84": 0.97, "Si49–H73": 1.49}, "stiff_vibrations_per_cm": [1634, 2150, 2176, 2985, 3670, 3740], "bonded_neighbours_Å": {"Si49": "H73 1.49, Si41 2.36, Si48 2.36, Si52 2.39", "H73": "Si49 1.49", "F81": "H82 0.97", "H82": "F81 0.97", "O83": "H85 0.97, H84 0.97", "H84": "O83 0.97"}, "loewdin_charges_e": {"Si49": 0.19, "H73": -0.05, "F81": -0.48, "H82": 0.45, "O83": -0.64, "H84": 0.42, "mean of all atoms": 0.04}, "gap_eV": {"r²SCAN+rVV10": 1.68, "HSE06-D3(BJ)": 2.11}, "dipole_e_Å": 0.07}, {"state": "the saddle", "is": "a saddle", "energy_eV": 0.32, "lengths_Å": {"Si49–F81": 1.8, "O83–H82": 1.01, "H73–H84": 1.12, "F81–H82": 1.61, "O83–H84": 1.14, "Si49–H73": 1.62}, "angles_deg": {"H82–F81–Si49": 109, "H73–Si49–F81": 83, "F81–H82–O83": 137, "H84–O83–H82": 92, "O83–H84–H73": 165, "Si49–H73–H84": 115}, "imaginary_wavenumber_per_cm": 417, "stiff_vibrations_per_cm": [1389, 1567, 1608, 1868, 2119, 3113, 3501], "bonded_neighbours_Å": {"Si49": "H73 1.62, F81 1.80, Si48 2.35, Si41 2.36, Si52 2.53", "H73": "Si49 1.62", "F81": "Si49 1.80", "H82": "O83 1.01", "O83": "H85 0.98, H82 1.01, H84 1.14", "H84": "O83 1.14"}, "loewdin_charges_e": {"Si49": 0.53, "H73": -0.14, "F81": -0.54, "H82": 0.44, "O83": -0.52, "H84": 0.34, "mean of all atoms": 0.04}, "gap_eV": {"r²SCAN+rVV10": 1.67, "HSE06-D3(BJ)": 2.1}, "dipole_e_Å": 0.3}, {"state": "the path's end", "is": "a minimum", "energy_eV": -1.42, "lengths_Å": {"Si49–F81": 1.63, "O83–H82": 0.97, "H73–H84": 0.74, "F81–H82": 1.97, "O83–H84": 3.87, "Si49–H73": 4.04}, "stiff_vibrations_per_cm": [1642, 2158, 3746, 3849, 4404], "bonded_neighbours_Å": {"Si49": "F81 1.63, Si41 2.35, Si48 2.35, Si52 2.41", "H73": "H84 0.74", "F81": "Si49 1.63", "H82": "O83 0.97", "O83": "H85 0.96, H82 0.97", "H84": "H73 0.74"}, "loewdin_charges_e": {"Si49": 0.66, "H73": 0.03, "F81": -0.48, "H82": 0.41, "O83": -0.71, "H84": 0.03, "mean of all atoms": 0.04}, "gap_eV": {"r²SCAN+rVV10": 1.64, "HSE06-D3(BJ)": 2.08}, "dipole_e_Å": 0.03}, {"state": "the surface after the step", "is": "a minimum", "lengths_Å": {"Si49–F81": 1.61}, "stiff_vibrations_per_cm": [2159], "bonded_neighbours_Å": {"Si49": "F81 1.61, Si41 2.35, Si48 2.35, Si52 2.41", "F81": "Si49 1.61"}, "loewdin_charges_e": {"Si49": 0.7, "F81": -0.48, "mean of all atoms": 0.04}, "gap_eV": {"r²SCAN+rVV10": 1.65, "HSE06-D3(BJ)": 2.08}, "band_edges_from_the_vacuum_eV": {"r²SCAN+rVV10": {"highest_filled": -5.43, "lowest_empty": -3.78}, "HSE06-D3(BJ)": {"highest_filled": -5.68, "lowest_empty": -3.6}}, "dipole_e_Å": -0.09}, {"state": "the first leaving gas", "is": "a molecule of H₂", "lengths_Å": {"H73–H84": 0.74}, "stiff_vibrations_per_cm": [4428], "bonded_neighbours_Å": {"H73": "H84 0.74", "H84": "H73 0.74"}, "loewdin_charges_e": {"H73": 0.04, "H84": 0.04, "mean of all atoms": 0.04}, "homo_lumo_gap_eV": {"r²SCAN+rVV10": 10.91, "HSE06-D3(BJ)": 11.49}}, {"state": "the second leaving gas", "is": "a molecule of H₂O", "lengths_Å": {"O83–H82": 0.96}, "stiff_vibrations_per_cm": [1642, 3811, 3914], "bonded_neighbours_Å": {"H82": "O83 0.96", "O83": "H85 0.96, H82 0.96"}, "loewdin_charges_e": {"H82": 0.43, "O83": -0.73, "mean of all atoms": 0.04}, "homo_lumo_gap_eV": {"r²SCAN+rVV10": 7.22, "HSE06-D3(BJ)": 7.97}}]}, "structures": {"about": "Positions in Å of the reacting groups and the atoms that hold them, with the vacuum along +z. The minima and saddles are r²SCAN+rVV10's. The slab is periodic in its plane, so two bonded atoms may be printed a cell apart.", "the path's start": "Si41 4.15 6.70 13.75; Si48 1.47 4.00 13.74; Si49 3.29 4.87 14.97; Si52 4.97 3.17 14.91; H73 3.00 5.12 16.41; F81 1.47 6.91 15.58; H82 0.90 6.33 16.11; O83 -0.02 5.40 16.88; H84 0.12 4.47 16.68; H85 -0.96 5.56 16.70", "the saddle": "Si41 4.17 6.72 13.73; Si48 1.44 3.99 13.69; Si49 3.05 5.08 15.00; Si52 4.86 3.32 14.94; H73 2.99 4.59 16.55; F81 1.92 6.36 15.59; H82 0.91 5.72 16.67; O83 0.92 4.95 17.32; H84 1.98 4.66 17.03; H85 0.36 4.24 16.95", "the path's end": "Si41 4.16 6.73 13.71; Si48 1.42 4.00 13.74; Si49 3.25 4.92 14.90; Si52 4.95 3.21 14.94; H73 2.60 2.40 18.00; F81 2.85 5.34 16.43; H82 0.91 5.54 16.65; O83 -0.01 5.50 16.37; H84 2.60 3.15 17.98; H85 -0.31 4.64 16.65"}, "run_times": ["search for the step's paths with the learned potential PET-MAD and D3(BJ) (85 atoms): 1,892 s on 16 vCPUs (AMD EPYC).", "starts for a second search with the learned potential PET-MAD and D3(BJ) (85 atoms): 330 s on 8 vCPUs (AMD EPYC).", "searches for saddles and their ends with a learned potential, and not DFT (85 atoms): 23 s on one shared H100.", "single points on a second search's paths with the learned potential PET-MAD and D3(BJ) (85 atoms): 42 s on 4 vCPUs (AMD EPYC).", "r²SCAN+rVV10 relaxation, with the learned potential PET-MAD choosing the steps, 9 runs (80 to 85 atoms): 26 to 113 s each on 16 vCPUs (AMD EPYC, Intel Xeon).", "r²SCAN+rVV10 single point, with a search for lower electronic states, 12 runs (80 to 85 atoms): 47 to 132 s each on 16 vCPUs (AMD EPYC, Intel Xeon).", "r²SCAN+rVV10 relaxation of a molecule in the DFT code, with the learned potential PET-MAD choosing the steps, 4 runs (2 to 3 atoms): 11 to 28 s each on 8 vCPUs (AMD EPYC).", "r²SCAN+rVV10 single point of a molecule in the DFT code, with a search for lower electronic states, 4 runs (2 to 3 atoms): 12 to 24 s each on 8 vCPUs (AMD EPYC).", "r²SCAN+rVV10 search for saddles and their ends in the DFT code, with the learned potential PET-MAD choosing the steps (85 atoms): 1,354 s on 16 vCPUs (AMD EPYC).", "search for the lowest product with the learned potential PET-MAD and D3(BJ), 2 runs (82 to 85 atoms): 73 to 74 s each on 16 vCPUs (Intel Xeon).", "first guesses at the step's saddles with the learned potential PET-MAD and D3(BJ) (82 atoms): 247 s on 16 vCPUs (AMD EPYC).", "relaxations with a learned potential, and not DFT (80 atoms): 7 s on one shared H100.", "checks of the proposed structures with the learned potential PET-MAD and D3(BJ) (82 atoms): 22 s on 8 vCPUs (AMD EPYC).", "rev-vdW-DF2 single point of a molecule in the DFT code, with a search for lower electronic states, 4 runs (2 to 3 atoms): 9 to 22 s each on 8 vCPUs (AMD EPYC).", "RPBE single point of a molecule in the DFT code, with a search for lower electronic states, 4 runs (2 to 3 atoms): 6 to 12 s each on 8 vCPUs (AMD EPYC).", "HSE06-D3(BJ) single point of a molecule in the DFT code, with a search for lower electronic states, 4 runs (2 to 3 atoms): 12 to 19 s each on 8 vCPUs (AMD EPYC).", "ωB97M-V single point of a molecule in the DFT code, with a search for lower electronic states, 4 runs (2 to 3 atoms): 30 to 43 s each on 8 vCPUs (AMD EPYC).", "rev-vdW-DF2 single point, with a search for lower electronic states (80 atoms): 30 s on 16 vCPUs (AMD EPYC).", "RPBE single point, with a search for lower electronic states (80 atoms): 23 s on 16 vCPUs (AMD EPYC).", "HSE06-D3(BJ) single point, with a search for lower electronic states (80 atoms): 16 s on one H200.", "ωB97M-V single point, with a search for lower electronic states (80 atoms): 36 s on one H200.", "rev-vdW-DF2 single points on 4 structures in the DFT code, with a search for lower electronic states (85 atoms): 186 s on 16 vCPUs (AMD EPYC).", "RPBE single points on 4 structures in the DFT code, with a search for lower electronic states (85 atoms): 198 s on 16 vCPUs (Intel Xeon).", "HSE06-D3(BJ) single points on 4 structures in the DFT code, with a search for lower electronic states (85 atoms): 62 s on one H200.", "ωB97M-V single points on 4 structures in the DFT code, with a search for lower electronic states (85 atoms): 136 s on one H200.", "r²SCAN+rVV10 force constants by finite differences in the DFT code, 5 runs (80 to 85 atoms): 182 to 747 s each on 16 vCPUs (AMD EPYC, Intel Xeon).", "r²SCAN+rVV10 force constants by finite differences in the DFT code, 4 runs (2 to 3 atoms): 25 to 71 s each on 8 vCPUs (AMD EPYC).", "single points of a molecule or a capped cluster in HSE06-D3(BJ), ωB97M-V, r²SCAN+rVV10, in a triple-zeta basis, in the DFT code, 9 runs (2 to 19 atoms): 3 to 13 s each on 8 vCPUs (AMD EPYC).", "CCSD(T) of a molecule or a capped cluster in a triple-zeta basis, with MP2 in a quadruple-zeta one, in the DFT code, 6 runs (2 to 14 atoms): 4 to 39 s each on 8 vCPUs (AMD EPYC).", "CCSD(T) of a molecule or a capped cluster in a triple-zeta basis, with MP2 in a quadruple-zeta one, in the DFT code, 3 runs (19 atoms): 61 to 75 s each on 16 vCPUs (AMD EPYC)."]}